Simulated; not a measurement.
{"formula": "Tl2Te", "space_group": "C2/c", "property": "relaxed structure and ground state", "method": {"name": "AM05", "program": "VASP 6.6.1", "in_general": "The crystal is relaxed with density functional theory in VASP, a plane-wave PAW code, using AM05, a GGA functional, with spin. DFT starts from a learned potential's guess (PET-MAD or PET-OMat) where that lies near the starting structure, and from the starting structure too where the guess goes far. A few collinear magnetic orders are tried wherever a moment survives, and the relaxation keeps the starting symmetry unless such an order lowers it. All this is at 0 K, for perfectly ordered crystals, without zero-point energy, spin–orbit coupling, a Hubbard U or long-range dispersion forces. VASP gives the energies, forces and stresses, and our own optimiser moves the atoms and the cell, with the stress corrected for the finite cutoff.", "caveats": ["Spin–orbit coupling, which is left out, may narrow or close this gap. In our tests on 202 insulators with thallium, pooled over methods from PBE and r²SCAN to hybrids and G₀W₀, it took 0.15 eV off the gap in the median, and up to 1.0."]}, "structure": {"cell": {"a": 15.825, "b": 8.964, "c": 31.383, "beta": 99.22}, "sites": [["Tl", "8f", 0.0079, 0.2315, 0.1474], ["Tl", "8f", 0.0394, 0.2725, 0.8092], ["Tl", "8f", 0.0885, 0.1036, 0.5873], ["Tl", "8f", 0.0768, 0.4188, 0.9286], ["Tl", "8f", 0.1072, 0.4331, 0.2413], ["Tl", "8f", 0.1332, 0.4678, 0.037], ["Tl", "8f", 0.1343, 0.077, -0.0021], ["Tl", "8f", 0.1498, 0.05, 0.6967], ["Tl", "8f", 0.1944, 0.0905, 0.3115], ["Tl", "8f", 0.2082, 0.2256, 0.4345], ["Tl", "8f", 0.2243, 0.239, 0.1229], ["Te", "4e", 0, 0.0973, 0.25], ["Te", "8f", 0.0368, 0.2491, 0.4856], ["Te", "8f", 0.1054, 0.4229, 0.6297], ["Te", "8f", 0.1077, 0.0711, 0.8935], ["Te", "8f", 0.1591, 0.4283, 0.3512], ["Te", "8f", 0.2312, 0.2569, 0.7735]], "relaxed_in": "AM05", "starting_structure": "a measured one from the Crystallography Open Database", "before_relaxation": {"space_group": "C2/c", "cell": {"a": 15.662, "b": 8.987, "c": 31.196, "beta": 100.76}, "sites": [["Tl", "8f", 0.0086, 0.2388, 0.1425], ["Tl", "8f", 0.0395, 0.2594, 0.8078], ["Tl", "8f", 0.083, 0.0902, 0.5849], ["Tl", "8f", 0.083, 0.4103, 0.9298], ["Tl", "8f", 0.1055, 0.4425, 0.2383], ["Tl", "8f", 0.1348, 0.4749, 0.036], ["Tl", "8f", 0.1456, 0.0757, 0.0003], ["Tl", "8f", 0.1486, 0.0452, 0.695], ["Tl", "8f", 0.195, 0.0964, 0.3124], ["Tl", "8f", 0.2144, 0.2439, 0.4379], ["Tl", "8f", 0.2205, 0.2372, 0.1204], ["Te", "4e", 0, 0.0988, 0.25], ["Te", "8f", 0.0317, 0.2437, 0.4825], ["Te", "8f", 0.1048, 0.41, 0.6284], ["Te", "8f", 0.1131, 0.0634, 0.895], ["Te", "8f", 0.1584, 0.434, 0.3511], ["Te", "8f", 0.2307, 0.2498, 0.774]]}}, "values": {"volume_Å3_per_atom": 33.29, "density_g_per_cm3": 8.92, "formation_energy_eV_per_atom": -0.257, "band_gap_eV": 0.46, "least_direct_gap_eV": 0.53, "magnetic_order": "none"}, "measured": ["Measured at 293 K: a = 15.662 Å, b = 8.987 Å, c = 31.196 Å and β = 100.76° (Černý et al., Acta Crystallographica C, 2002; COD 2012689). The relaxed volume is 1.9% larger. In the measured cell, the relaxed fractional coordinates put every atom within 0.21 Å of its measured place."], "notes_on_the_results": {"notes": ["Relaxed Tl₂Te: space group C2/c, 66 atoms in the primitive cell, 33.29 Å³ per atom, 8.92 g/cm³", "Neighbours: Tl1 has 4 Te at 3.18 to 3.54 Å and 3 Tl (1 at 3.56, 1 at 3.60 and 1 at 3.63 Å) [TlTe₄, with angles of 84 to 149°; 1 more Te at 4.12 Å]. Tl2 and Tl5 have 5 Te at 3.17 to 3.80 Å and 4 Tl at 3.52 to 3.73 Å. Tl3 has 3 Te (1 at 3.15, 1 at 3.27 and 1 at 3.42 Å) and 6 Tl at 3.41 to 3.87 Å. Tl4 has 5 Te at 3.16 to 3.79 Å and 8 Tl at 3.40 to 4.04 Å. Tl6 has 3 Te (1 at 3.17, 1 at 3.25 and 1 at 3.31 Å) and 5 Tl at 3.40 to 3.79 Å. Tl7 and Tl10 have 3 Te at 3.18 to 3.37 Å and 4 Tl at 3.41 to 3.79 Å. Tl8 and Tl11 have 4 Te at 3.15 to 3.59 Å and 5 Tl at 3.45 to 3.87 Å [more Te from 3.95 Å]. Tl9 has 6 Te at 3.36 to 3.43 Å and 4 Tl at 3.77 to 3.90 Å [TlTe₆ octahedron]. Te1 has 10 Tl at 3.36 to 3.80 Å. Te2 and Te3 have 8 Tl at 3.15 to 3.79 Å. Te4 and Te6 have 8 Tl at 3.15 to 3.46 Å. Te5 has 8 Tl at 3.18 to 3.59 Å.", "DFT ends in this structure from the starting structure.", "Formation energy: −0.257 eV per atom, from hcp Tl (space group P6_3/mmc) and trigonal Te (space group P3_121).", "Magnetism: no moments survive from a start with parallel spins.", "Band gap (AM05): 0.46 eV, indirect, from Γ to the zone-boundary point k = (1, 0, 0). The least direct gap is 0.53 eV, at Γ. Spin–orbit coupling, which is left out, may narrow or close this gap. In our tests on 202 insulators with thallium, pooled over methods from PBE and r²SCAN to hybrids and G₀W₀, it took 0.15 eV off the gap in the median, and up to 1.0. Here k is in the reciprocal axes of the conventional cell."]}, "run_times": {"this_calculation": ["The learned potential PET-MAD, first guess at the structure, which DFT may not use (66 atoms): 12 s on 4 vCPUs (Intel Xeon).", "VASP, AM05 single point, unfinished (66 atoms, 4 k-points, spin-polarised, light settings): 10 h on 32 vCPUs (AMD EPYC).", "VASP, AM05 single point (66 atoms, 4 k-points, spin-polarised, light settings): 30 min on 32 vCPUs (AMD EPYC).", "The learned potential PET-OMat, finite-difference Hessian to precondition DFT's relaxation, 3 runs (66 atoms): 21 to 27 s each on 4 vCPUs, summing to 73 s.", "VASP, AM05 relaxation, 3 runs (66 atoms): from 80 min (12 k-points, 3 steps) to 2.0 h (9 k-points, 5 steps) on 32 vCPUs (AMD EPYC), summing to 5.3 h.", "VASP, AM05 single point with band energies (66 atoms, 12 k-points, bands at 59 k-points): 2.7 h on 32 vCPUs (AMD EPYC).", "Together these used 592 vCPU-hours."]}}